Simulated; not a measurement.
{"formula": "MgCdSi2P4", "space_group": "I-4", "property": "point defect", "of": {"defect": "Li on Cd's site"}, "method": {"name": "r²SCAN supercell at one k-point, searched from several starting structures in PBEsol, corrected for its size, and set against HSE06's band edges", "program": "VASP 6.6.1, with our DFT code for the band edges and the permittivity, and pydefect 0.10.1 for the correction", "known_error": "Twenty-four acceptors' levels were 0.26 eV from measured ones on average, and mostly too deep, and localised holes were up to 0.8 eV too deep; formation energies were 0.5 eV off for Schottky and Frenkel pairs, nearly all in halides, and a like calculation of neutral oxygen vacancies was 0.8 eV off."}, "notes": ["Charges from +1 to −1 were calculated, in a supercell of 48 atoms whose images lie 10.4 Å apart. There, at one mean-value k-point, away from Γ, VASP relaxed six defect structures with PBEsol, and then, with r²SCAN, the best at each charge that the defect held. A relaxation stops, often at its first step in the second functional, once it is predicted to gain under 4 meV more in the first or 8 meV in the second, and that gain is counted. One that runs out of steps may have up to 50 meV left. The size correction (after Kumagai and Oba) uses a static permittivity of 10.9 to 11.1 by axis.", "Only the nearest neighbours are listed, so longer bonds may be left out.", "The remaining notes are on the crystal's structure and ground state.", "The gap in r²SCAN is typically 20 to 30% too narrow, by our tests."], "caution": "Some of these results are doubtful; see the notes after them.", "values": {"host_band_gap_eV": 2.11, "stable_charges": [0, -1], "further_charges_may_be_stable": true, "transition_levels": [{"charges": "0/-1", "above_valence_band_eV": 0.3, "below_conduction_band_eV": 1.82}], "formation_energy_with_fermi_level_at_valence_band_top_eV": {"0": 1.2, "-1": 1.5}, "formation_energy_with_fermi_level_in_mid_gap_eV": 0.44, "growth_for_these_energies": {"favours_the_defect": "most", "chemical_potentials_from_elements_at_0_K_eV": {"Li": -1.27, "Cd": -0.58}, "in_equilibrium_with": ["solid MgSiP₂ from the Materials Project", "solid SiP from the Materials Project", "solid Li₂SiP₂ from OQMD", "solid Li₃Si₃P₇ from OQMD"]}, "unpaired_electrons": {"0": 1, "-1": 0}}, "structure": {"cell": {"a": 5.702, "c": 10.355}, "sites": [["Mg", "2a", 0, 0, 0], ["Cd", "2c", 0, 0.5, 0.25], ["Si", "2b", 0, 0, 0.5], ["Si", "2d", 0, 0.5, 0.75], ["P", "8g", 0.2056, 0.253, 0.6231]], "relaxed_in": "r²SCAN", "starting_structure": "a calculated one from the Open Quantum Materials Database"}, "ground_state": {"method": "r²SCAN", "program": "our DFT code", "energy_above_hull_meV_per_atom": 0, "magnetic_order": "none"}, "notes_on_the_results": {"notes": ["Aligned by the mean electrostatic potential, HSE06's valence-band top lies 0.30 eV below r²SCAN's, and its conduction-band bottom 0.08 eV above r²SCAN's, whose gap is 1.73 eV with the supercell's settings. Unless it is said below, a deep level stays put while those edges move, so its depth changes by that edge's shift.", "At the level (0/−1) the hole is localised on a single P (one with 1 Li, 1 Mg and 2 Si neighbours), though it is at the point of spreading. Its energy is taken from the orbital that it empties, in the distorted cell with that orbital filled, since r²SCAN would spread it out, and moves with the valence-band top from r²SCAN to HSE06. In our tests holes that spread this far over their neighbours came out 0.2 to 0.3 eV too deep in a cell of the usual size. So this acceptor may really be shallow. It isn't known whether the defect can turn positive, since no starting structure put a second hole into the first one's distortion.", "At a charge of −1, it has 4 P at 2.49 Å, where Cd had 4 P at 2.57 Å. At a charge of 0 the defect has the localised hole. 44% of its orbital is on one P, with 22% in all on three more P nearby. The first P's 2 bonds to Si, of 2.24 Å, lengthen by 0.05 Å, its bond to Li, of 2.49 Å, lengthens by 0.25 Å, and its bond to Mg, of 2.53 Å, lengthens by 0.07 Å. The P moves 0.21 Å relative to those neighbours.", "The following capture's numbers are only for information, and aren't settled, since the carrier is loosely trapped, and in GaN such a one's emission came out 0.8 eV too low. At a charge of 0 the defect can capture an electron from the conduction-band bottom, which frees 1.82 eV. The atoms then move, by 1.9 amu^½ Å in mass-weighted distance, and give 0.38 eV to phonons, so the emission peaks at 1.44 eV. Of that relaxation, 0.06 eV is the correction for the cell's size, mostly for the ions' polarisation beyond it. The motion and its forces are only those within the cell. By the forces that set off that motion, the phonons' mean energy is 38 meV, and so the Huang–Rhys factor is 9.8. That makes the band 0.28 eV wide at half its height in the cold, and 0.36 eV at 300 K. The two states' parabolas cross 1.4 eV up, which is the classical barrier to capture without light. Any error in HSE06's gap passes into these energies.", "With the Fermi level less than 0.62 eV below the conduction-band bottom its energy is below zero, so it would form until it had pushed the Fermi level back."]}, "run_times": {"this_property": ["Our DFT code, r²SCAN single point (8 atoms, 4×4×4 k-mesh): 4 s on 4 vCPUs (AMD EPYC 9R05).", "Our DFT code, HSE06 single point with band energies (8 atoms, 4×4×4 k-mesh, bands at 2 k-points): 31 s on 16 vCPUs (AMD EPYC).", "Our DFT code, r²SCAN single point with band energies (8 atoms, 5×5×5 k-mesh, bands at 4 k-points): 8 s on 4 vCPUs (Intel Xeon 6975P-C).", "Our DFT code, r²SCAN DFPT Γ-point phonons, permittivity and Born charges with their ground state (8 atoms, 5×5×5 k-mesh, further k-points of its own for the field's response): 2.2 min on 4 vCPUs (Intel Xeon Platinum 8488C).", "pydefect, finite-size charge corrections, 12 runs: 2 to 3 s each on 4 vCPUs, summing to 26 s.", "Its runs, timed or not, include those on the perfect crystal, and any on an element, but not those behind its hull of competing phases."]}}